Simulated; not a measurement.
{"formula": "V9S8", "space_group": "P1", "property": "lattice thermal conductivity", "of": {"temperature_K": 300}, "method": {"name": "the phonons' Boltzmann equation with three-phonon, four-phonon and isotope scattering but none by spins, and wave-like tunnelling between branches, on forces from r²SCAN", "program": "The DFT code, phono3py 4.13 and FourPhonon 1.3, with our own scripts for the force constants", "known_error": "In our test of r²SCAN near 300 K on 44 crystals that are bonded in three dimensions, it lay typically 13% above single crystals' measured values and 50% above polycrystals', and one in ten was off by a factor of 2. None of those was a metal or a magnet, or held hydrogen."}, "notes": ["The conductivity is a mean over directions, for the perfect lattice as it is at 0 K, whether or not that survives to this temperature.", "The force constants were fitted to the forces in 142 randomly displaced supercells, without the long-range forces of Born charges, for which the crystal's gap in r²SCAN is too narrow.", "The forces are those of the antiferromagnetic state that was calculated, at 0 K. Heat that the spins carry is left out, and so is their scattering of phonons. That scattering would lower the lattice's part, above all where the spins are disordered. In our test at 300 K, MnF₂, MnO and MnTe, and NiO and Fe₂O₃ with a U, came out at 0.7 to 1.4 times their measured conductivities, but Cr₂O₃ at 3.4 times.", "The strongest bonds set the cubic forces' share, which says little of a loosely held atom.", "The carriers' medians are weighted by the heat that each mode carries, and that of the free path needn't be the product of the other two. These medians follow whichever modes still carry the heat, so more scattering can raise them.", "Branches are counted from the lowest at each wavevector.", "The phonons' mesh has 441 wavevectors, and a listed mode's share of the heat is that of all its equivalent wavevectors together. The modes nearest Γ also stand for the longer waves that the mesh misses, so their shares, and those of the lowest frequencies, depend on the mesh.", "Tunnelling between branches is in the conductivity, and is left out of the shares of the heat and of the medians.", "An element's sites are numbered in the order in which the structure lists them.", "The heat capacity and the diffusivity too are the vibrations' alone.", "Wavevectors q are in the reciprocal axes of the conventional cell.", "The remaining notes are on the crystal's structure and ground state.", "r²SCAN can choose the wrong magnetic order, or give one to a crystal that really has none."], "caution": "The crystal's structure or ground state is in some doubt; see the notes after the results.", "values": {"conductivity_W_per_m_K": 8.3, "conductivity_by_axis_W_per_m_K": {"a": 9.2, "b": 6.6, "c": 9.2}, "principal_conductivities_W_per_m_K": [6.4, 9.1, 9.3], "isotopically_pure_conductivity_W_per_m_K": 8.3, "conductivity_in_100_nm_grains_W_per_m_K": 4.7, "conductivity_by_axis_within_one_100_nm_grain_W_per_m_K": {"a": 5.8, "b": 3.5, "c": 5.1}, "frequency_below_which_heat_is_carried_in_100_nm_grains_cm-1": {"50%": 78, "90%": 157}, "percent_of_heat_by_the_lowest_three_branches_in_100_nm_grains": 80, "lattice_thermal_diffusivity_mm2_per_s": 3.7, "isochoric_heat_capacity_MJ_per_m3_K": 2.21, "heat_carriers": {"median_free_path_nm": 63, "median_speed_km_per_s": 3.3, "median_lifetime_ps": 17, "percent_of_heat_capacity_that_carries_half_the_heat": 0.88}, "frequency_below_which_heat_is_carried_cm-1": {"50%": 62, "90%": 123}, "percent_of_heat_by_frequency_cm-1": {"0 to 20": 6, "20 to 40": 17, "40 to 60": 25, "60 to 80": 21, "80 to 100": 15, "100 to 120": 6, "120 to 140": 3, "140 to 160": 2, "160 to 180": 2, "over 180": 4}, "percent_of_heat_by_branch": {"1": 32, "2": 27, "3": 29, "4": 2, "5": 2, "6": 1, "7 to 51": 7}, "modes_that_carry_the_most_heat": [{"branch": 1, "at": "q = (0, 1/9, 0)", "equivalent_wavevectors": 2, "frequency_cm-1": 15, "speed_km_per_s": 2.5, "lifetime_ps": 340, "percent_of_heat": 2.6}, {"branch": 3, "at": "q = (0, 0, 1/7)", "equivalent_wavevectors": 2, "frequency_cm-1": 46, "speed_km_per_s": 6.1, "lifetime_ps": 41, "percent_of_heat": 2.5}, {"branch": 1, "at": "q = (0, 0, 1/7)", "equivalent_wavevectors": 2, "frequency_cm-1": 19, "speed_km_per_s": 2.8, "lifetime_ps": 140, "percent_of_heat": 1.8}, {"branch": 3, "at": "q = (0, 1/9, 0)", "equivalent_wavevectors": 2, "frequency_cm-1": 33, "speed_km_per_s": 5.5, "lifetime_ps": 48, "percent_of_heat": 1.8}, {"branch": 3, "at": "q = (0, 1/9, −1/7)", "equivalent_wavevectors": 2, "frequency_cm-1": 50, "speed_km_per_s": 5.9, "lifetime_ps": 34, "percent_of_heat": 1.5}, {"branch": 3, "at": "q = (0, 1/9, 1/7)", "equivalent_wavevectors": 2, "frequency_cm-1": 51, "speed_km_per_s": 5.3, "lifetime_ps": 42, "percent_of_heat": 1.5}, {"branch": 3, "at": "q = (1/7, 0, 0)", "equivalent_wavevectors": 2, "frequency_cm-1": 41, "speed_km_per_s": 5.5, "lifetime_ps": 30, "percent_of_heat": 1.4}, {"branch": 2, "at": "q = (0, 1/9, 0)", "equivalent_wavevectors": 2, "frequency_cm-1": 19, "speed_km_per_s": 3.1, "lifetime_ps": 120, "percent_of_heat": 1.4}], "heat_capacity_weighted_anharmonic_linewidth_percent_of_frequency": 0.65, "cubic_forces_at_classical_thermal_displacements_percent_of_harmonic": 17, "four_phonon_percent_of_heat_carrying_phonons_scattering": 2, "tunnelling_percent_of_conductivity": 2}, "structure": {"cell": {"a": 6.93, "b": 6.479, "c": 6.722, "alpha": 87.77, "beta": 75.42, "gamma": 73.97}, "sites": [["V", "1a", 0, 0, 0], ["V", "1a", 0.0323, 0.6401, 0.2368], ["V", "1a", 0.1411, 0.8185, 0.6022], ["V", "1a", 0.1812, 0.4468, 0.8467], ["V", "1a", 0.368, 0.7227, 0.9215], ["V", "1a", 0.4922, 1.0349, 0.006], ["V", "1a", 0.5357, 0.6429, 0.2444], ["V", "1a", 0.6436, 0.8129, 0.6068], ["V", "1a", 0.8158, 0.7219, 0.9168], ["S", "1a", 0.2119, 0.9256, 0.2532], ["S", "1a", 0.3024, 0.0659, 0.7354], ["S", "1a", 0.3701, 0.4041, 0.1237], ["S", "1a", 0.4626, 0.537, 0.59], ["S", "1a", 0.7017, 0.931, 0.2573], ["S", "1a", 0.7951, 0.0646, 0.7405], ["S", "1a", 0.8755, 0.3964, 0.1113], ["S", "1a", 0.9711, 0.5392, 0.5873]], "relaxed_in": "r²SCAN", "starting_structure": "a guess, made by putting other elements into another crystal's structure, and relaxing or resizing it with learned potentials"}, "ground_state": {"method": "r²SCAN", "program": "dft", "energy_above_hull_meV_per_atom": 137, "magnetic_order": "antiferromagnetic"}, "notes_on_the_results": {"notes": ["The direction of the lowest principal value lies 4° from the normal to a and c.", "The conductivity would be 2% higher without four-phonon scattering, and unchanged in the relaxation-time approximation.", "Our own correction for the longest sound waves, which phono3py's mesh samples poorly, gives 14% of the conductivity.", "The grains' walls are taken to scatter every phonon. The conductivity in grains includes 0.15 W/(m K) of tunnelling, which was calculated again with the walls' scattering added to the modes' widths. The values by axis within one grain include tunnelling.", "By the fitted force constants, the lowest optical mode at Γ is 124 cm⁻¹, with 78% of its kinetic energy on V (22% on V1 and 13% on V4) and 22% on S; and the lowest mode of the waves that double the cell, at q = (0, 1/2, 0), is 53 cm⁻¹, with 66% of its kinetic energy on V and 34% on S. A mode can be low because its atoms are heavy, so these shares needn't show which atom is held most loosely.", "A separate calculation of its harmonic spectrum, by frozen waves, found no imaginary mode at its own wavevectors.", "The remaining notes are on the crystal's structure and ground state.", "The crystal's relaxation moved far from the starting structure.", "Calculated moments can open a gap as narrow as this crystal's in one that is really a metal, as r²SCAN's do in TaSe₂, though a real gap may also be wider."]}, "run_times": {"this_property": ["Drawing of randomly displaced supercells: 7 s on 4 vCPUs (AMD EPYC).", "r²SCAN single point, 146 runs (spin-polarised): from 1.9 min (102 atoms, 12 k-points) to 12 min (170 atoms, 3×3×3 k-mesh) on 16 vCPUs (AMD EPYC), summing to 12 h.", "phono3py and FourPhonon, phonon Boltzmann transport with three-phonon scattering and randomly sampled four-phonon processes, after a fit of force constants to given forces (17 atoms, 441 three-phonon q-points): 32 min on 32 vCPUs (AMD EPYC).", "Together these used 210 vCPU-hours."]}}